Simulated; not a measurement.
{"formula": "RbK2Br3", "space_group": "P-3m1", "property": "lattice thermal conductivity", "of": {"temperature_K": 300}, "method": {"name": "the phonons' Boltzmann equation with three-phonon, four-phonon and isotope scattering, and wave-like tunnelling between branches, on forces from r²SCAN+rVV10", "program": "The DFT code, phono3py 4.13 and FourPhonon 1.3, with our own scripts for the force constants", "known_error": "In our tests near 300 K, some in PBEsol, crystals that were too anharmonic for this method or had imaginary modes came out at 0.3 to 4 times the measured value."}, "notes": ["Rb and K are ordered here on sites with like surroundings, over which a real sample may mix them at random. The conductivity is the ordered model's. Scattering by disorder is left out, so the disordered alloy's may be several times lower, above all where it mixes unlike masses.", "An element's sites are numbered in the order in which the structure lists them.", "Wavevectors q are in the reciprocal axes of the conventional cell.", "The remaining notes are on the crystal's structure and ground state.", "The gap of a halide in r²SCAN+rVV10 is typically 25 to 35% too narrow, by our tests."], "caution": "Some of these results are doubtful; see the notes after them.", "values": {"conductivity_W_per_m_K": null}, "structure": {"cell": {"a": 4.691, "c": 11.528}, "sites": [["Rb", "1a", 0, 0, 0], ["K", "2d", "1/3", "2/3", 0.339], ["Br", "1b", 0, 0, 0.5], ["Br", "2d", "1/3", "2/3", 0.8218]], "relaxed_in": "r²SCAN+rVV10", "starting_structure": "a calculated one from the Open Quantum Materials Database"}, "ground_state": {"method": "r²SCAN+rVV10", "program": "dft", "energy_above_hull_meV_per_atom": 3, "magnetic_order": "none"}, "notes_on_the_results": {"notes": ["The conductivity isn't settled, since in displacements as large as thermal motion's at 300 K the cubic forces are 34.1% of the harmonic ones, and we trust force constants of the lattice at rest only up to 30%. Its phonons' widths are on average 3.8% of their frequencies. The fitted force constants give no imaginary phonon.", "The solution itself came to 2.09 W/(m K), as a mean over directions. That and the figures below may be far off, and count as no values. In our tests, crystals that were too anharmonic mostly came out at 0.4 to 0.9 times their measured conductivities, but CuI at 4 times. The force constants were fitted to the forces in 124 randomly displaced supercells, with Born charges found by perturbation theory with r²SCAN.", "By direction, the solution came to 2.06 W/(m K) in the plane of a and b, and 2.15 along c.", "The heat capacity is 1.11 MJ/(m³ K). In displacements as large as classical thermal motion's, the cubic forces are 34% of the harmonic ones. The strongest bonds set that figure, which says little of a loosely held atom. Over all the modes, most of which carry little heat, the phonons' widths are on average 3.8% of their frequencies, and would be 1.9% without four-phonon scattering. Four-phonon collisions make 21% of the scattering of those that carry the heat.", "Half of the heat is carried by phonons below 43 cm⁻¹, and nine tenths below 72, in a spectrum that reaches 162. Half is carried by free paths of over 11 nm, in modes that hold 7.1% of the heat capacity. Half is carried by phonons that are faster than 1.6 km/s, and half by those that live longer than 6.1 ps. These medians follow whichever modes still carry the heat, so more scattering can raise them.", "By frequency, in steps of 10 cm⁻¹ from zero, the shares of the heat are 4, 11, 13, 17, 17, 16, 10, 6 and 3%, with 2% above 90. By branch, counted from the lowest at each wavevector, the first 6 carry 22, 21, 17, 11, 10 and 7%, and the other 12 together 12%.", "These are the 8 modes with the largest shares of the heat on this mesh of 2,023 wavevectors, each with its number of equivalent wavevectors, its frequency, speed and lifetime, and their joint share: branch 2 at q = (1/17, 0, 1/7), ×6, 8 cm⁻¹, 1.3 km/s, 150 ps, 1.2%; branch 1 at q = (1/17, 0, 1/7), ×6, 8 cm⁻¹, 1.2 km/s, 130 ps, 0.9%; branch 3 at q = (0, 0, 1/7), ×2, 11 cm⁻¹, 2.8 km/s, 66 ps, 0.8%; branch 1 at q = (1/17, 1/17, 0), ×6, 10 cm⁻¹, 1.2 km/s, 140 ps, 0.8%; branch 3 at q = (1/17, 0, 0), ×6, 15 cm⁻¹, 3.5 km/s, 11 ps, 0.8%; branch 2 at q = (1/17, 0, 0), ×6, 9 cm⁻¹, 2.5 km/s, 21 ps, 0.7%; branch 1 at q = (0, 1/17, 1/7), ×6, 9 cm⁻¹, 2.4 km/s, 27 ps, 0.7%; branch 1 at q = (1/17, 1/17, 2/7), ×12, 15 cm⁻¹, 1.5 km/s, 43 ps, 0.7%. The modes nearest Γ also stand for the longer waves that the mesh misses, so their shares, and those of the lowest frequencies, depend on the mesh. The four-phonon rates are sampled at random, so the lifetime and share of a mode that is scattered mostly that way can be far off.", "It would be 31% higher without four-phonon scattering, the same with one isotope of each element, and 1% lower by relaxation times, which treat every collision as resisting the flow. Tunnelling between modes gives 9% of it, or 0.18 W/(m K), which is left out of the shares of the heat above. Our own correction for the longest sound waves, which phono3py's mesh samples poorly, gives 3% of the conductivity. In grains of 100 nm, whose walls scatter every phonon, it is 1.80 W/(m K), or 86% as much. That includes 0.18 W/(m K) of tunnelling, which was calculated again with the walls' scattering added to the modes' widths. Of the heat in those grains, tunnelling aside, half is carried below 46 cm⁻¹ and nine tenths below 74, and the lowest three branches carry 56%. Tunnelling isn't calculated again for the mean values without four-phonon scattering and with one isotope of each element, but is held at 0.18 W/(m K).", "By the fitted force constants, the lowest optical mode at Γ is 56 cm⁻¹, moving the atoms mostly perpendicular to c, with 57% of its kinetic energy on Br (48% on Br1), 33% on Rb and 10% on K; and the lowest mode of the waves that double the cell, at A, is 29 cm⁻¹, moving the atoms mostly perpendicular to c, with 52% of its kinetic energy on Br (52% on Br2) and 40% on Rb. Under 40 cm⁻¹ the fit can be off by tens of cm⁻¹, and can hide a weak instability. A mode can be low because its atoms are heavy, so these shares needn't show which atom is held most loosely.", "A separate calculation of its harmonic spectrum, by frozen waves, found no imaginary mode at its own wavevectors."]}, "run_times": {"this_property": ["Drawing of randomly displaced supercells: 2 s on 4 vCPUs (AMD EPYC).", "r²SCAN+rVV10 single point, 12 runs (30 atoms): from 6 s to 34 s (both of those: 6 k-points) on 16 vCPUs (Intel Xeon), summing to 2.4 min.", "r²SCAN+rVV10 single point, 116 runs: from 6 s (18 atoms, 3 k-points) to 30 s (30 atoms, 3 k-points) on 4 vCPUs (Intel Xeon), summing to 36 min.", "r²SCAN DFPT permittivity and Born charges with their ground state (6 atoms, 50 k-points, further k-points of its own for the field's response): 21 s on 4 vCPUs (Intel Xeon).", "phono3py and FourPhonon, phonon Boltzmann transport with three-phonon scattering and randomly sampled four-phonon processes, after a fit of force constants to given forces (6 atoms, 2,023 three-phonon q-points): 3.0 min on 16 vCPUs (AMD EPYC).", "Together these used 3.8 vCPU-hours."]}}